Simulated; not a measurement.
{"formula": "BaSeS", "space_group": "Cccm", "property": "spin–orbit splittings at the band edges", "method": {"name": "r²SCAN with spin–orbit coupling", "program": "dft", "known_error": "In our tests on 11 semiconductors with no atom heavier than tellurium, r²SCAN's split-off energies were typically 5% under the measured ones (in Carrier and Wei, arXiv:cond-mat/0403409), while its gaps are usually too narrow, and its spin splittings have had only one test against measurement (Sakano et al., arXiv:1205.3005)."}, "notes": ["The bands, and so the gap, were made self-consistent with spin–orbit coupling, with no atom moved.", "The crystal has an inversion, which with time reversal keeps every level twofold, so no band's spins are split.", "Coordinates of k are in the reciprocal axes of the conventional cell."], "caution": "The crystal's structure or ground state is in some doubt; see the notes after the results.", "structure": {"cell": {"a": 4.678, "b": 27.133, "c": 8.661}, "sites": [["Ba", "4a", 0, 0, 0.25], ["Ba", "8h", 0, 0.3335, 0.25], ["Se", "4e", 0.25, 0.25, 0], ["Se", "8l", 0.2468, 0.4132, 0], ["S", "4d", 0, 0.5, 0], ["S", "8l", 0.0069, 0.8333, 0]], "relaxed_in": "r²SCAN+rVV10", "starting_structure": "a calculated one from the Alexandria database"}, "values": {"r²SCAN_gap_without_the_coupling_eV": 1.0, "r²SCAN_gap_with_the_coupling_eV": 1.0, "valence_top_at": "Γ", "conduction_bottom_at": "zone-boundary point k = (0, 1, 0)", "valence_spin_splitting_meV": 0, "valence_spin_splitting_coefficient_α_eV_Å": 0, "conduction_spin_splitting_meV": 0, "conduction_spin_splitting_coefficient_α_eV_Å": 0}, "ground_state": {"method": "r²SCAN+rVV10", "program": "dft", "energy_above_hull_meV_per_atom": 91, "magnetic_order": "none"}, "notes_on_the_results": {"notes": ["Without the coupling, neither edge is a threefold level that lies clear of the other bands, so no split-off energy is given.", "The remaining notes are on the crystal's structure and ground state.", "At its size, the gap in r²SCAN+rVV10 is typically 20 to 40% too narrow, by our tests, and can be under half the real one."]}, "run_times": {"this_property": ["r²SCAN single point (18 atoms, 20 k-points): 15 s on 4 vCPUs (AMD EPYC).", "r²SCAN single point (18 atoms, 135 k-points): 13 s on 16 vCPUs (AMD EPYC).", "r²SCAN single point with band energies, 2 runs (18 atoms, 20 k-points): 11 s (bands at 41 k-points) and 23 s (bands at 65 k-points) on 16 vCPUs (AMD EPYC).", "r²SCAN single point with band energies (18 atoms, 20 k-points, bands at 10 k-points): 17 s on 4 vCPUs (AMD EPYC).", "r²SCAN+SOC single point with band energies (18 atoms, 20 k-points, with a search for the band edges over many further k-points): 34 s on 16 vCPUs (AMD EPYC).", "Together these used 24 vCPU-minutes."]}}